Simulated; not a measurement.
{"formula": "CsMgPO4·6H2O", "space_group": "F-43m", "property": "band gap under pressure", "method": {"name": "r²SCAN, from cells of slightly less and more volume with the shape and atoms relaxed, at 0 K", "program": "dft", "known_error": "In our tests of r²SCAN on nine mostly stiff crystals without moments, the gap's dE/d ln V was on average 1.0 eV from the measured one and its dE/dP 7 meV per GPa, though a soft crystal's error per GPa can be many times that."}, "notes": ["The remaining notes are on the crystal's structure and ground state.", "The gap in r²SCAN is typically 20 to 30% too narrow, by our tests."], "values": {"gap_slope_with_pressure_meV_per_GPa": 138, "gap_slope_with_log_volume_eV": -6.91, "least_direct_gap_slope_with_log_volume_eV": -7.2, "hydrostatic_bulk_modulus_GPa": 50.2}, "structure": {"cell": {"a": 10.019}, "sites": [["Cs", "4a", 0, 0, 0], ["Mg", "4c", 0.25, 0.25, 0.25], ["H", "48h", 0.1922, 0.1922, 0.5117], ["P", "4b", 0.5, 0.5, 0.5], ["O", "16e", 0.5891, 0.5891, 0.5891], ["O", "24g", 0.0439, 0.25, 0.25]], "relaxed_in": "r²SCAN", "starting_structure": "a measured one from the Crystallography Open Database"}, "ground_state": {"method": "r²SCAN", "program": "dft", "energy_above_hull_meV_per_atom": 0, "band_gap_eV": 5.33, "magnetic_order": "none"}, "notes_on_the_results": {"notes": ["With 2% less and more volume (steps of 0.02 in ln V), and the shape and atoms relaxed, the pressure changes by +1.06 and −0.95 GPa, which is a bulk modulus of 50.2 GPa.", "The r²SCAN gap changes by +137 meV when squeezed and by −140 meV when stretched, so dE/d ln V is −6.91 eV and dE/dP is 137.8 meV per GPa.", "The least direct gap changes by +143 meV when squeezed and by −145 meV when stretched, so its dE/d ln V is −7.20 eV and its dE/dP is 143.5 meV per GPa."]}, "run_times": {"this_property": ["r²SCAN relaxation in a fixed cell, 3 runs (25 atoms, 6×6×6 k-mesh): from 8 s (1 step) to 20 s (5 steps) on 16 vCPUs (AMD EPYC), summing to 44 s.", "r²SCAN single point with band energies, 3 runs (25 atoms, 4×4×4 k-mesh, bands at 8 k-points): 11 to 12 s each on 4 vCPUs (AMD EPYC), summing to 35 s.", "Together these used 14 vCPU-minutes."]}}